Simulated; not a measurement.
{"formula": "Y6WO12", "space_group": "R-3", "property": "vacancy", "of": {"defect": "W vacancy", "charge": 0}, "method": {"name": "r²SCAN supercell, relaxed in a fixed cell", "program": "dft", "known_error": "In 25 pure metals the vacancy's energy was 0.3 eV from the measured one on average and up to 1.1 eV off, and five vacancies other than O's in compounds with a gap were 0.2 to 1.1 eV too low; no alloy or metallic compound was checked, and of magnetic compounds only two oxides, whose O vacancies were 0.3 and 0.9 eV too high."}, "notes": ["It is in a supercell of 114 atoms that repeats every 11.7 Å.", "In the compound the chemical potential of W is at most its element's, and wherever it is lower, the vacancy costs less by as much.", "Only the neutral defect was calculated, though in a crystal with a gap a charged one may cost less.", "The values leave out spin–orbit coupling.", "The remaining notes are on the crystal's structure and ground state.", "In a wide-gap oxide of Ti, V, Nb, Ta, Mo or W, the gap in r²SCAN is typically 0 to 15% below the measured edge of absorption, by our tests."], "caution": "Some of these results are doubtful; see the notes after them.", "structure": {"cell": {"a": 9.762, "c": 9.324}, "sites": [["Y", "18f", 0.0419, 0.2545, 0.6439], ["W", "3a", 0, 0, 0], ["O", "18f", 0.0318, 0.2234, 0.4002], ["O", "18f", 0.0374, 0.1824, 0.8878]], "relaxed_in": "r²SCAN", "starting_structure": "a measured one from the Crystallography Open Database"}, "values": {"formation_energy_with_its_atom_put_in_its_element_eV": 15.97, "the_same_with_no_atom_moved_eV": 19.63, "element_as": "bcc W (space group Im-3m)", "change_of_net_moment_muB": 0.0}, "ground_state": {"method": "r²SCAN", "program": "dft", "energy_above_hull_meV_per_atom": 0, "magnetic_order": "none"}, "notes_on_the_results": {"notes": ["Relaxing moves the nearest atoms: 6 O by between 0.25 Å inwards and 0.57 Å outwards. That counts only the distance from the site, and the whole move is up to 1.72 Å. The distances that shorten by 0.4 Å or more, to under 3.6 Å, are 2 O–Y from 2.68 to 2.24 Å, 1 O–Y from 4.08 to 2.57 Å, 1 O–O from 2.82 to 1.33 Å, 1 O–O from 2.65 to 1.34 Å, 2 O–Y from 4.03 to 3.20 Å, 1 O–Y from 4.08 to 3.28 Å and 10 more, which may include new bonds.", "Some of its spins oppose each other, with up to 0.3 μB on one atom. The crystal's gap in r²SCAN is 3.49 eV, and the vacancy leaves 3.0 electrons in it, about 0.5 eV above the valence band, and 1.0 empty states in it, about 1.3 eV above the valence band, and 1.0 empty states in it, about 1.9 eV above the valence band. Further filled levels lie up to about 0.3 eV above the valence band.", "Many real oxides, nitrides and halides trap a hole on one or two anions beside a cation's vacancy, and a functional without exact exchange tends to spread it. So such a vacancy's empty levels may lie much deeper in the gap, and nothing here shows that it is a shallow acceptor.", "A learned potential (PET-OMat) gave DFT its first guess. It also pushed the atoms around this vacancy to look for other minima, and the lowest that it reached in that way led DFT to a higher form. Five further starting structures for DFT had a new bond or two between the vacancy's anions. One of those gave the lowest form, though those anions moved apart again. Also relaxed: the same site from a pushed guess, 0.05 eV higher (its largest move is O's 1.85 Å, its shortest new contact is O–O at 1.33 Å and its highest filled level lies about 0.4 eV above the valence band); the same site from a starting structure with bonded anions, 0.16 eV higher (its largest move is O's 1.09 Å, its shortest new contact is O–O at 1.34 Å and its highest filled level lies about 0.7 eV above the valence band); the same site from a starting structure with bonded anions, 0.26 eV higher (its largest move is O's 1.17 Å, its shortest new contact is O–O at 1.35 Å and its highest filled level lies about 0.7 eV above the valence band); the same site from a starting structure with bonded anions, 0.64 eV higher; the same site from a starting structure with bonded anions, 1.54 eV higher; the same site from the undistorted crystal, 1.75 eV higher."]}, "run_times": {"this_property": ["The learned potential PET-OMat, relaxations of a supercell with a vacancy (113 atoms, 1 defect position): 89 s on 16 vCPUs (Intel Xeon).", "r²SCAN relaxation in a fixed cell, 13 runs (4 k-points): from 53 s (113 atoms, 7 steps) to 7.4 min (113 atoms, spin-polarised, 12 steps) on 16 vCPUs (AMD EPYC), summing to 29 min.", "r²SCAN single point, 23 runs (113 atoms, spin-polarised): from 44 s (4 k-points) to 2.7 min (12 k-points) on 16 vCPUs (AMD EPYC), summing to 26 min.", "r²SCAN single point, 2 runs (19 atoms): 5 s (24 k-points) and 12 s (72 k-points) on 4 vCPUs.", "Together these used 15 vCPU-hours.", "Its runs, timed or not, include those on the perfect crystal, but not any shared ones behind its element's energy."]}}